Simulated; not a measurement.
{"step": "HN(CH3)2* → N(CH3)2* + H*", "face": "CoSi₂(111)", "about": "Part of a network of reactions for the thermal atomic layer deposition of CoSi2 on itself. The slab was cut from the crystal at rev-vdW-DF2's lattice (a = 5.349 Å), and is 10.7 Å thick, with its lowest 50% of atoms held and Si outermost. In rev-vdW-DF2 it had the lowest surface energy of 18 endings of 9 low-index faces that aren't polar, each in its smallest cell, at chemical potentials midway between those of the film's equilibria with its two neighbouring solids. In rev-vdW-DF2's tests of this slab with Cl, CO and an adatom, a finer k-mesh than the energies' moved an energy of adsorption by up to 0.02 eV (1.6%), a wider cell (where the site was the same) by 0.01 eV (1.2%), and more held layers by 0.09 eV (7.5%), where the percentages are of those energies' mean size.", "method": "Plane-wave PAW DFT in our DFT code. rev-vdW-DF2 made the structures and vibrations, from starts that learned potentials proposed, and r²SCAN+rVV10, optB88-vdW and RPBE are single points on those structures. optB88-vdW is close kin to rev-vdW-DF2, so their agreement shows little, and RPBE has no dispersion, so it binds large fragments too weakly. A star marks what is adsorbed. Each fragment is alone in its cell on a clean face, where a film that grows is crowded and rough. Energies are electronic, with no zero-point energy unless they say so. The slab is Co36Si72, with its lowest 54 atoms held, in a cell of 1.12 nm² by 27.5 Å, with a dipole correction. Its k-mesh is 2×2 shifted for structures and 3×3 shifted for energies, which are extrapolated from a Gaussian smearing of 0.2 eV. Each energy had a search for lower electronic states. rev-vdW-DF2's also tested for a magnet, and the other methods have spin only where it found one. Wavenumbers are with the slab held still, so by the reduced mass the stretch of a bond to one of its atoms is too low, by up to about half where that atom is much the lighter. Reactants and products are each at their lowest found, and apart, from runs that aren't among those timed here. Free molecules and solids were relaxed in rev-vdW-DF2 too, in cells and meshes of their own, and each method has one cutoff for them and the slab. Atoms count as bonded within 1.22 times the sum of their covalent radii plus 0.1 Å, and hollows of different stacking aren't told apart.", "search": "The learned potential PET-MAD began 18 scans and 40 guesses with the bonds half made, and refined the lowest, which it also tried at 24 other places. Another learned potential climbed from 32 copies of the lowest tops. DFT tried 2 of the lowest paths, and a lower one may exist. Moves between sites and conformers are taken to be faster than the step. One calculator jumped between all these structures, which is the likely cause of any warning on its trajectory's energy.", "known_errors": ["Against 15 barriers of small molecules on Ru, Rh, Ir and NiAl, derived from measurements (three are those of functionals that match molecular beams, one of them RPBE), the mean absolute error was 0.41 eV (46% of the mean size) in rev-vdW-DF2, 0.50 (55%) in r²SCAN+rVV10, 0.35 (39%) in optB88-vdW and 0.16 (18%) in RPBE. On average rev-vdW-DF2 put the 7 from the gas 0.56 eV (77%) too low, the 5 splittings on the surface 0.29 eV (31%) too low and the 3 recombinations 0.28 eV (22%) too high. In rev-vdW-DF2, 29 differences between them of over 0.2 eV (0.87 on average) were 58% off, and 86% had the right sign. So rev-vdW-DF2 missed our pass mark (0.2 eV and 25%, with differences under 50% off and 85% right in sign). RPBE met it. Trends between faces are barely tested. No measured case had a halogen, a precursor or a large ligand, or was on Mo or a silicide.", "A random 162 steps were searched again on PET-MAD alone, about three times as hard and from another seed. In rev-vdW-DF2 its top was over 0.1 eV lower (about 14% of a typical barrier) in 24, and that much higher in 11. Only 10 of the lower ones were converged saddles that lead to the products, and those were at most 0.5 eV lower.", "As a test of the program alone, VASP made r²SCAN+rVV10 single points on the same structures for 1099 steps of smaller fragments without spin. Its barriers differed from our DFT code's by a mean 0.004 eV (0.6% of their mean size), and by at most 0.03."], "outcome": "The top is a saddle that was converged on DFT's forces, with a negative curvature along its mode. DFT relaxations from its two sides gave the structures before and after it. Those could stop at 0.05 eV/Å, so either may be a shelf and no true minimum.", "top_above_the_reactants_eV": {"rev-vdW-DF2": 0.92, "r²SCAN+rVV10": 0.99, "optB88-vdW": 0.96, "RPBE": 1.0, "range": "0.08 eV, 8% of their mean size (0.07 eV without RPBE)"}, "top_above_the_free_molecule_eV": {"rev-vdW-DF2": -0.32, "r²SCAN+rVV10": -0.45, "optB88-vdW": -0.29, "RPBE": 0.53, "range": "0.98 eV, 247% of their mean size (0.16 eV without RPBE)", "signs": "differ, but only by RPBE's"}, "reaction_energy_eV": {"rev-vdW-DF2": -0.05, "r²SCAN+rVV10": -0.17, "optB88-vdW": -0.01, "RPBE": 0.15, "range": "0.32 eV, of values near zero (0.16 eV without RPBE)", "signs": "differ, but only by RPBE's"}, "rates": {"about": "By transition-state theory, at kT/h over the highest in free energy of the top and the two sides, with no tunnelling, diffusion or count of equivalent paths. Where two fragments meet, a constant is per site, and is to be multiplied by both coverages. The adsorbate's atoms vibrate harmonically on a rigid slab, with imaginary modes and those under 50 cm⁻¹ raised to that, which understates the entropy of what is loosely bound.", "°C": [200, 300, 400], "forward": {"rev-vdW-DF2_zero_point_change_to_the_top_eV": -0.26, "rev-vdW-DF2_prefactor_over_the_top_at_300_°C_per_s": "1.7e+13", "log10_rate_constant_per_s": {"rev-vdW-DF2": [6.1, 7.4, 8.4], "r²SCAN+rVV10": [5.3, 6.8, 7.8], "optB88-vdW": [5.7, 7.1, 8.1], "RPBE": [5.2, 6.7, 7.8], "range": [0.9, 0.7, 0.6], "range_without_RPBE": [0.8, 0.6, 0.6]}}, "backward": {"rev-vdW-DF2_zero_point_change_to_the_top_eV": -0.11, "rev-vdW-DF2_prefactor_over_the_top_at_300_°C_per_s": "1.8e+14", "log10_rate_constant_per_s": {"rev-vdW-DF2": [4.9, 6.7, 7.9], "r²SCAN+rVV10": [2.9, 5.0, 6.4], "optB88-vdW": [5.0, 6.7, 7.9], "RPBE": [6.2, 7.7, 8.7], "range": [3.3, 2.7, 2.3], "range_without_RPBE": [2.1, 1.7, 1.5]}}, "from_the_gas": {"about": "Of an ideal gas that is trapped at every collision, and then either leaves or takes this step, on 15 sites a nm².", "collisions_per_site_and_s_at_10_Pa": [12000.0, 11000.0, 10000.0], "log10_chance_per_collision": {"rev-vdW-DF2": [0.0, -0.1, -0.3], "r²SCAN+rVV10": [0.0, 0.0, 0.0], "optB88-vdW": [0.0, -0.2, -0.4], "RPBE": [-7.9, -7.0, -6.4], "range": [7.9, 7.0, 6.4], "range_without_RPBE": [0.0, 0.2, 0.4]}}}, "in_rev-vdW-DF2": {"apart": {"HN(CH3)2*": "N to 1 Si", "N(CH3)2*": "N to 1 Co and 1 Si", "H*": "H to 1 Co and 1 Si"}, "along_the_path": {"before": {"eV_against_the_top_on_the_structures_mesh": -0.92, "parting_N5–H6_Å": 1.03, "bonded": "N to 1 Si"}, "top": {"eV_against_the_top_on_the_structures_mesh": 0.0, "parting_N5–H6_Å": 1.55, "bonded": "N to 1 Si; H to 1 Co"}, "after": {"eV_against_the_top_on_the_structures_mesh": -0.97, "parting_N5–H6_Å": 3.46, "bonded": "N to 1 Co and 1 Si; H to 1 Co and 1 Si"}}, "at_the_top": {"bonds_to_the_slab_Å": {"N5–Si(s)": [1.85], "H6–Co(s)": [1.68]}, "own_bonds_Å": {"C1–N5": 1.46, "N5–C7": 1.46}, "bader_charge_e": -0.46, "bader_charges_e": {"C1": 0.32, "N5": -1.27, "C7": 0.32}, "work_function_eV": {"clean": 5.15, "with_it": 4.39}, "d_band_centre_of_the_bonded_atoms_when_clean_eV": -1.26, "largest_move_of_a_slab_atom_Å": 0.09, "wavenumbers_cm-1": "921i 18i 92 104 129 150 246 268 315 521 690 889 1018 1033 1065 1121 1147 1210 1385 1410 1412 1426 1428 1445 2906 2909 2972 2974 3000 3009", "structure_Å": "C1 0.00 0.00 2.66; H2 -0.61 0.27 3.54; H3 0.97 -0.40 3.00; H4 0.19 0.91 2.08; N5 -0.73 -0.97 1.85; H6 -1.81 -0.27 0.99; C7 -1.35 -2.04 2.61; H8 -2.11 -2.55 1.99; H9 -0.62 -2.80 2.94; H10 -1.86 -1.62 3.50; Si(s) -0.25 -1.26 0.09; Co(s) -2.20 -0.13 -0.64"}}, "notes": ["No barrier was sought between the gas and its adsorbed state."], "run_times": ["a search for a fragment's poses with the learned potential PET-MAD (118 atoms): 795 s on 16 vCPUs (Intel Xeon).", "a search for a step's saddles with the learned potential PET-MAD (118 atoms): 2,221 s on 16 vCPUs (AMD EPYC).", "rev-vdW-DF2 search for a saddle and its ends in our DFT code, with the learned potential PET-MAD choosing the steps, 2 runs (118 atoms): 941 to 1,116 s each on 16 vCPUs (AMD EPYC).", "rev-vdW-DF2 relaxation of a slab in our DFT code (108 atoms): 32 s on 16 vCPUs (AMD EPYC).", "rev-vdW-DF2 single point on a slab in our DFT code, with a search for lower electronic states, 3 runs (108 to 118 atoms): 19 to 536 s each on 16 vCPUs (AMD EPYC).", "r²SCAN+rVV10 single point on a slab in our DFT code, with a search for lower electronic states, 2 runs (108 to 118 atoms): 115 to 208 s each on 16 vCPUs (AMD EPYC).", "optB88-vdW single point on a slab in our DFT code, with a search for lower electronic states, 2 runs (108 to 118 atoms): 45 to 83 s each on 16 vCPUs (AMD EPYC).", "RPBE single point on a slab in our DFT code, with a search for lower electronic states, 2 runs (108 to 118 atoms): 34 to 63 s each on 16 vCPUs (AMD EPYC).", "searches for saddles and their ends with a learned potential, and not DFT (118 atoms): 15 s on one shared H100.", "rev-vdW-DF2 force constants of an adsorbate by finite differences in our DFT code, 2 runs (118 atoms): 622 to 740 s each on 16 vCPUs (AMD EPYC)."]}